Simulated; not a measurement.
{"formula": "Ag2CuSbSe4", "space_group": "I-42m", "property": "Seebeck coefficient against doping and temperature", "of": {"carriers": "electrons"}, "method": {"name": "Boltzmann equation at a constant relaxation time, on HSE06's bands with spin–orbit coupling, as our own script fitted them to its levels and r²SCAN's", "program": "The DFT code and BoltzTraP2 26.3.1", "known_error": "In our tests on five undoped semimetals at 300 K, it had the wrong sign in two, and missed the measured coefficients by 8 to 79 μV/K, while it gave another, Fe₂VAl, a false gap of about 1 eV. In later tests with the DFT code on ScAs and WSi₂, whose bands overlap by over 1 eV, it had the right signs, and missed their small coefficients by up to 7 μV/K. Our only test on a doped crystal whose bands overlap by over 0.1 eV in r²SCAN was Cu₃SbSe₄, which is really a semiconductor, and there it missed measured coefficients by up to 370 μV/K."}, "notes": ["BoltzTraP2 interpolated the bands from 286 k-points that symmetry leaves distinct, and misses further points near the edges by about 1 meV.", "The undoped values hang on the gap, and the coefficient above all on the assumption that electrons and holes have the same relaxation time.", "Each mass is that of one parabolic band with as many electrons and the same conductivity or Seebeck coefficient. Those are of the electrons alone, and count the undoped crystal's own among them.", "The values without an axis are for grains of all orientations side by side.", "While one sign of carrier conducts, the coefficient depends on how the relaxation time changes with energy, and not on its length. The second set of values has scattering in proportion to the density of states, which in doped crystals missed measurements by more, nearly always falling short, and sometimes had the wrong sign.", "The highest power factor is sought among the dopings of 10¹⁷ to 10²¹ per cm³ that give the coefficient the carriers' own sign, and leave the Fermi level within 0.5 eV of the gap.", "Doping only moves the Fermi level in the static crystal's bands, which is crude at 10²¹ per cm³. Phonon drag and polarons are left out, and whether the crystal can be so doped or so heated isn't calculated.", "The remaining notes are on the crystal's structure and ground state.", "r²SCAN+rVV10 puts Cu's and Ag's filled d levels too high, so such a compound's gap is typically 0.6 to 1.1 eV too narrow, and can close."], "caution": "Some of these results are doubtful; see the notes after them.", "values": {"seebeck_coefficient_microvolt_per_K": null}, "structure": {"cell": {"a": 5.709, "c": 12.429}, "sites": [["Ag", "4d", 0, 0.5, 0.25], ["Cu", "2a", 0, 0, 0], ["Sb", "2b", 0, 0, 0.5], ["Se", "8i", 0.2373, 0.2373, 0.1165]], "relaxed_in": "r²SCAN+rVV10", "starting_structure": "a calculated one from the Alexandria database"}, "ground_state": {"method": "r²SCAN+rVV10", "program": "dft", "energy_above_hull_meV_per_atom": 58, "magnetic_order": "none"}, "notes_on_the_results": {"notes": ["The fit to HSE06's levels misses by more than our check allows. So the figures are only a guide, and aren't counted as this crystal's values.", "The bands are r²SCAN's, corrected by a fit to HSE06's own levels at 59 k-points. Near the edges the fit misses a point that is left out of it by about 35 meV, on average.", "The bands have a gap of 0.08 eV, against an overlap of 0.24 eV in r²SCAN with spin–orbit coupling. A narrow gap or an overlap can change much with the method, and these results with it. HSE06 was made self-consistent on a thin k-mesh, which can widen a narrow gap by about 0.05 eV.", "Within 0.3 eV of their bottom, the conduction bands have minima at Γ (one valley) and at the zone-boundary point k = (0.5, 0.5, 0) (2 valleys, 0.07 eV higher). Here k is in the reciprocal axes of the conventional cell. Near the valence band's top the fit misses one of HSE06's own levels by 134 meV. Valleys with a barrier of under 15 meV between them count as one.", "If the real crystal has a gap, even HSE06 may leave it too narrow or closed, since the structure was relaxed without one, which can move the bonds that set it.", "The undoped crystal's own electrons and holes change the coefficient by 10 μV/K or more up to 10¹⁸ per cm³ at 300 K, up to 10¹⁹ at 600 K and up to 10²⁰ at 900 K, and the second set's often at heavier doping and lower temperature too. Those values hang on the gap, and on giving electrons and holes the same relaxation time."]}, "run_times": {"this_property": ["r²SCAN single point, 2 runs (8 atoms): 12 s (75 k-points) and 35 s (432 k-points) on 4 vCPUs (AMD EPYC).", "r²SCAN single point with band energies, 2 runs (8 atoms, 245 k-points): 16 s (bands at 7 k-points) and 31 s (bands at 105 k-points) on 4 vCPUs (AMD EPYC).", "r²SCAN single point with band energies (8 atoms, 245 k-points, bands at 336 k-points): 26 s on 16 vCPUs (AMD EPYC).", "r²SCAN+SOC single point with band energies, 11 runs (8 atoms, 256 k-points): from 19 s (bands at 4 k-points) to 54 s (bands at 58 k-points) on 16 vCPUs (AMD EPYC), summing to 7.2 min.", "Gaussian-process model of a hybrid's correction to the bands, 5 runs: 2 to 5 s each on 4 vCPUs, summing to 17 s.", "HSE06+SOC single point with band energies, 4 runs (8 atoms, 16 k-points, light settings): from 2.7 min (bands at 12 k-points) to 4.0 min (bands at 18 k-points) on 16 vCPUs (AMD EPYC), summing to 13 min.", "BoltzTraP2, band interpolation and Boltzmann transport (8 atoms, 8 bands, 286 irreducible k-points): 10 s on 4 vCPUs (Intel Xeon).", "BoltzTraP2, band interpolation and search for valleys (8 atoms, 8 bands, 286 irreducible k-points): 9 s on 4 vCPUs (Intel Xeon).", "Together these used 5.6 vCPU-hours."]}}